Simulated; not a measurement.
{"formula": "Ce4FeO10", "space_group": "P2/c", "property": "magnetic ground state among collinear orders", "method": {"name": "r²SCAN+U (U = 1 eV on Ce and 2.5 eV on Fe)", "program": "dft", "known_error": "On oxides and halides with a U in our tests, it told rightly whether a magnet has a net moment or is an antiferromagnet in 158 of 184, missed measured ordered moments by 0.3 μB on average, and gave an order to 10 of 11 that really have none."}, "notes": ["The moments are spins alone, and a site's is that within a sphere whose radius is about 0.4 of its atom's shortest bond.", "A label such as O2 counts that element's sites, in the structure's order.", "In our tests on oxides, the gap in r²SCAN with a U missed measured ones by 0.5 eV on average, and was about as often too wide as too narrow."], "caution": "Some of these results are doubtful; see the notes after them.", "structure": {"cell": {"a": 15.126, "b": 3.827, "c": 6.634, "beta": 97.1}, "sites": [["Ce", "4g", 0.1844, 0.249, 0.1611], ["Ce", "4g", 0.3948, 0.2501, 0.5536], ["Fe", "2e", 0, 0.7212, 0.25], ["O", "4g", 0.0265, 0.2573, 0.1121], ["O", "4g", 0.1313, 0.2493, 0.8122], ["O", "4g", 0.2372, 0.2503, 0.5089], ["O", "4g", 0.3421, 0.2497, 0.2054], ["O", "4g", 0.4475, 0.2501, 0.9018]], "relaxed_in": "r²SCAN+U (U = 1 eV on Ce and 2.5 eV on Fe)", "starting_structure": "a calculated one from the Alexandria database"}, "values": {"magnetic_order": "antiferromagnetic", "kind_of_order_is_decided_in_this_method": true, "net_moment_μB_per_formula_unit": 0.0, "site_moments_μB": {"Fe": [3.9, -3.9], "O2": [0.06, -0.06], "O1": [0.45, -0.45]}, "list_of_orders_from_another_structure_or_filling": [{"order": "the ground state's order (spins opposed in 2/3 of the Fe–Fe pairs at 3.82 Å, 1/3 at 6.62 Å and 2/3 at 15.10 Å)", "energy_meV_per_magnetic_atom": -2.8}, {"order": "spins opposed in none of the Fe–Fe pairs at 3.82 Å, none at 6.62 Å and all at 15.10 Å", "energy_meV_per_magnetic_atom": -0.1}, {"order": "parallel spins", "energy_meV_per_magnetic_atom": 0}, {"order": "spins opposed in 2/3 of the Fe–Fe pairs at 3.82 Å, 2/3 at 6.62 Å and 2/3 at 15.10 Å", "energy_meV_per_magnetic_atom": 6.7}]}, "ground_state": {"method": "r²SCAN+U", "program": "dft", "energy_above_hull_meV_per_atom": 124}, "notes_on_the_results": {"notes": ["By their coarse meshes of k-points, the list's energies can be several meV off.", "The runs in the list of orders had another structure, spin state or filling of the orbitals than the ground state, so their energies don't measure the coupling of its spins.", "The crystal's relaxation began in space group R-3m with 15 atoms in the primitive cell, and didn't keep that symmetry.", "Spins are opposed in all of the Fe–Fe pairs at 3.72 Å and in all at 3.83 Å. The spins form (110) layers 1.6 to 2.1 Å apart, two up and two down.", "This is the lowest state found from ten collinear starts. The list's distances and energies, per Fe, are from rougher runs with fewer k-points, on the structure to which parallel spins first relaxed. With the two compared states relaxed and with the full k-points, this state lies 96 meV per Fe below parallel spins. The list leaves out further states, from +8.9 up. In the list, the states at −2.8, −0.1 and 0 are metals.", "This order ends lower than in the list, after a relaxation that strains the crystal by up to 1.5% and shifts atoms by up to 0.15 Å.", "Parallel spins gain 154 meV per Fe on leaving the crystal's symmetry, under which the electrons share a degenerate level's orbitals equally. That comes from filling some of those orbitals rather than others, together with the distortion, and mostly from the filling if the atoms hardly move. The comparison of the orders allows for it."]}}